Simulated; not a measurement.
{"formula": "Th7Te12", "space_group": "P-6", "property": "electric field gradients and quadrupole couplings", "method": {"name": "r²SCAN+rVV10", "program": "dft", "known_error": "In our tests on 74 crystals, none a known magnet or with a U, 83 quadrupole couplings lay typically 10% from the measured ones, but small ones can be far off, and in four salts with nearly degenerate d orbitals Fe's Mössbauer splittings were mostly 1.6 to 3 times too large."}, "notes": ["The gradients are for atoms at rest. Vzz is the tensor's principal value of largest size. A coupling is the size of eQVzz/h, for the isotope's tabulated quadrupole moment Q (Stone, IAEA, INDC(NDS)-0833, 2021). A site's number counts its element's sites in the structure's order.", "Spin–orbit coupling is left out, which can move the gradients at and beside Th and Te. In our tests it moved some heavy elements' by next to nothing, and Bi's in Bi₂Se₃ by over half.", "We haven't compared a gradient at Th1, Th2 and Th3 with measurement, so the known error doesn't cover it.", "The gradients are those of the magnetic state, whose order, uneven filling of the orbitals or slight distortion can give a site a gradient or an asymmetry that the structure's symmetry forbids. Where it makes a site's atoms differ, the largest is given. An NQR line leaves out the hyperfine field of that order, which would split it."], "caution": "Some of these results are doubtful; see the notes after them.", "structure": {"cell": {"a": 12.517, "c": 4.359}, "sites": [["Th", "1a", 0, 0, 0], ["Th", "3j", 0.1617, 0.439, 0], ["Th", "3k", 0.4516, 0.2879, 0.5], ["Te", "3j", 0.2556, 0.2471, 0], ["Te", "3j", 0.5082, 0.1327, 0], ["Te", "3k", 0.0046, 0.2179, 0.5], ["Te", "3k", 0.1355, 0.6138, 0.5]], "relaxed_in": "r²SCAN+rVV10", "starting_structure": "a calculated one from the Materials Project"}, "values": {"sites": {"Th1": {"Vzz_1e21_V_per_m2": 20.1, "asymmetry": 0.0, "Vzz_axis": "along c", "isotope": "229Th", "quadrupole_coupling_size_MHz": 1514, "highest_NQR_line_MHz": 454}, "Th2": {"Vzz_1e21_V_per_m2": 8.63, "asymmetry": 0.77, "Vzz_axis": "at right angles to c", "isotope": "229Th", "quadrupole_coupling_size_MHz": 649, "highest_NQR_line_MHz": 178}, "Th3": {"Vzz_1e21_V_per_m2": 12.6, "asymmetry": 0.29, "Vzz_axis": "at right angles to c", "isotope": "229Th", "quadrupole_coupling_size_MHz": 944, "highest_NQR_line_MHz": 279}, "Te1": {"Vzz_1e21_V_per_m2": 4.3, "asymmetry": 0.89}, "Te2": {"Vzz_1e21_V_per_m2": -4.47, "asymmetry": 0.21}, "Te3": {"Vzz_1e21_V_per_m2": 8.52, "asymmetry": 0.82}, "Te4": {"Vzz_1e21_V_per_m2": -7.0, "asymmetry": 0.3}}}, "ground_state": {"method": "r²SCAN+rVV10", "program": "dft", "energy_above_hull_meV_per_atom": 0, "magnetic_order": "ferrimagnetic"}, "notes_on_the_results": {"notes": ["At Te1, Te2, Te3 and Te4, a coarser mesh of k-points may change the gradient by up to a quarter, or by 0.04 × 10²¹ V/m² where it is small.", "Where the asymmetry is near 1, Vzz's sign and axis say little.", "The remaining notes are on the crystal's structure and ground state.", "DFT often gives a metal weak moments that the real one lacks, so this one's may not be real."]}, "run_times": {"this_property": ["r²SCAN+rVV10 single point with electric field gradients, 2 runs (19 atoms, spin-polarised): 2.0 min (192 k-points) and 3.4 min (375 k-points) on 16 vCPUs (AMD EPYC)."]}}